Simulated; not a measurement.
{"formula": "BaSi7N10", "space_group": "Pc", "property": "point defect", "of": {"defect": "K on Ba's site"}, "method": {"name": "r²SCAN supercell at one k-point, searched from several starting structures in PBEsol, corrected for its size, and set against HSE06's band edges", "program": "VASP 6.6.1, with our DFT code for the band edges and the permittivity, and pydefect 0.10.1 for the correction", "known_error": "Twenty-four acceptors' levels were 0.26 eV from measured ones on average, and mostly too deep, and localised holes were up to 0.8 eV too deep; formation energies were 0.5 eV off for Schottky and Frenkel pairs, nearly all in halides, and a like calculation of neutral oxygen vacancies was 0.8 eV off."}, "notes": ["Charges from +1 to −1 were calculated, in a supercell of 72 atoms whose images lie 9.6 Å apart. There, at one mean-value k-point, away from Γ, VASP relaxed eight defect structures with PBEsol, and then, with r²SCAN, the best at each charge that the defect held. A relaxation stops, often at its first step in the second functional, once it is predicted to gain under 4 meV more in the first or 8 meV in the second, and that gain is counted. One that runs out of steps may have up to 50 meV left. The size correction (after Kumagai and Oba) uses a static permittivity of 10.6 to 13.8 by axis.", "The remaining notes are on the crystal's structure and ground state.", "The gap in r²SCAN is typically 20 to 30% too narrow, by our tests."], "caution": "Some of these results are doubtful; see the notes after them.", "values": {"host_band_gap_eV": 5.27, "stable_charges": [0, -1], "further_charges_may_be_stable": true, "transition_levels": [{"charges": "0/-1", "above_valence_band_eV": 1.04, "below_conduction_band_eV": 4.23, "kind": "hole localised at the defect"}], "formation_energy_with_fermi_level_at_valence_band_top_eV": {"0": 1.71, "-1": 2.75}, "formation_energy_with_fermi_level_in_mid_gap_eV": 0.11, "growth_for_these_energies": {"favours_the_defect": "most", "chemical_potentials_from_elements_at_0_K_eV": {"K": -0.47, "Ba": -2.54}, "in_equilibrium_with": ["N₂ gas at 1000 K and 1 bar", "solid Si₃N₄ from the Materials Project", "solid KSi₂N₃ (structure by analogy)"]}, "unpaired_electrons": {"0": 1, "-1": 0}, "capture_of_a_carrier": {"charge_before": 0, "captures": "electron", "zero_phonon_line_eV": 4.23, "relaxation_energy_eV": 0.86, "mean_phonon_energy_meV": 87, "huang_rhys_factor": 9.8, "classical_barrier_to_nonradiative_capture_eV": 3.33, "emission_peak_if_radiative_eV": 3.38, "emission_width_at_300_K_eV": 0.67}}, "structure": {"cell": {"a": 6.873, "b": 6.718, "c": 9.626, "beta": 106.22}, "sites": [["Ba", "2a", 0.0003, 0.0947, 0.0009], ["Si", "2a", 0.1103, 0.3759, 0.3648], ["Si", "2a", 0.2932, 0.3655, 0.6798], ["Si", "2a", 0.4202, 0.0269, 0.3442], ["Si", "2a", 0.476, 0.3713, 0.9851], ["Si", "2a", 0.603, 0.0276, 0.6563], ["Si", "2a", 0.6635, 0.3814, 0.2888], ["Si", "2a", 0.8508, 0.3939, 0.5996], ["N", "2a", 0.0718, 0.3885, 0.5407], ["N", "2a", 0.2154, 0.159, 0.3417], ["N", "2a", 0.2559, 0.4156, 0.8487], ["N", "2a", 0.3913, 0.1324, 0.6963], ["N", "2a", 0.4616, 0.4629, 0.1487], ["N", "2a", 0.5137, 0.1171, 0.0003], ["N", "2a", 0.6379, 0.1307, 0.307], ["N", "2a", 0.6744, 0.4996, 0.9486], ["N", "2a", 0.8009, 0.1678, 0.6546], ["N", "2a", 0.881, 0.4223, 0.2352]], "relaxed_in": "r²SCAN", "starting_structure": "a calculated one from the Materials Project"}, "ground_state": {"method": "r²SCAN", "program": "our DFT code", "energy_above_hull_meV_per_atom": 0, "magnetic_order": "none"}, "notes_on_the_results": {"notes": ["Aligned by the mean electrostatic potential, HSE06's valence-band top lies 0.64 eV below r²SCAN's, and its conduction-band bottom 0.17 eV above r²SCAN's, whose gap is 4.46 eV with the supercell's settings. Unless it is said below, a deep level stays put while those edges move, so its depth changes by that edge's shift.", "At the level (0/−1) the hole is localised on a single N (one with 1 Ba, 1 K and 2 Si neighbours). Its energy is taken from the orbital that it empties, in the distorted cell with that orbital filled, since r²SCAN would spread it out, and moves with the valence-band top from r²SCAN to HSE06. It isn't known whether the defect can turn positive, since no starting structure put a second hole into the first one's distortion.", "At a charge of −1, it has 13 N at 3.02 to 3.56 Å and 3 Si at 3.58 to 3.66 Å, where Ba had 13 N at 2.88 to 3.53 Å and 3 Si at 3.56 to 3.69 Å. At a charge of 0 the defect has the localised hole. 71% of its orbital is on one N, with 8% on another N nearby. The first N's 2 bonds to Si, of 1.66 Å, lengthen by 0.06 Å, its bond to K, of 3.02 Å, lengthens by 0.16 Å, and its bond to Ba, of 3.20 Å, lengthens by 0.29 Å.", "At a charge of 0 the defect can capture an electron from the conduction-band bottom, which frees 4.23 eV. The atoms then move, by 2.9 amu^½ Å in mass-weighted distance, and give 0.86 eV to phonons, so the emission peaks at 3.38 eV. Of that relaxation, 0.28 eV is the correction for the cell's size, mostly for the ions' polarisation beyond it. The motion and its forces are only those within the cell. By the forces that set off that motion, the phonons' mean energy is 87 meV, and so the Huang–Rhys factor is 9.8. That makes the band 0.64 eV wide at half its height in the cold, and 0.67 eV at 300 K. The two states' parabolas cross 3.3 eV up, which is the classical barrier to capture without light. Any error in HSE06's gap passes into these energies. Stiff modes rule the phonons' mean energy, so the Huang–Rhys factor is a lower bound. The electron is taken from its band's edge, though by this method it first traps itself in this crystal, by perhaps 0.46 eV, which would lower the zero-phonon line by as much. In our tests in GaN, this method's emission peaks were 0.15 to 0.9 eV too low.", "By this method a hole also traps itself in the perfect crystal, by 0.48 eV, so no more than the rest of its depth binds it to the defect.", "N₂ is taken as no richer than at 1000 K and 1 bar, and all else is at 0 K. With the Fermi level less than 2.52 eV below the conduction-band bottom its energy is below zero, so it would form until it had pushed the Fermi level back.", "Only the nearest neighbours are listed, so longer bonds may be left out. HSE06 often makes so wide a gap too narrow, by a few tenths of an eV or, in the widest, by over 2 eV, so levels may lie further from one edge or both than is given, and one just inside the true gap may be missed. The edges' error also passes into the formation energies of charged states, and of those with a shallow or localised carrier."]}, "run_times": {"this_property": ["Our DFT code, r²SCAN single point (36 atoms, 24 k-points): 26 s on 4 vCPUs (AMD EPYC).", "Our DFT code, HSE06 single point with band energies (36 atoms, 12 k-points, bands at 1 k-point): 98 s on 16 vCPUs (AMD EPYC).", "Our DFT code, r²SCAN single point with band energies (36 atoms, 48 k-points, bands at 4 k-points): 15 s on 16 vCPUs (AMD EPYC).", "Our DFT code, r²SCAN DFPT Γ-point phonons, permittivity and Born charges with their ground state (36 atoms, 24 k-points, further k-points of its own for the field's response): 1.8 min on 16 vCPUs (AMD EPYC).", "pydefect, finite-size charge corrections, 16 runs: 2 to 4 s each on 4 vCPUs (AMD EPYC), summing to 50 s.", "Its runs, timed or not, include those on the perfect crystal, and any on an element, but not those behind its hull of competing phases."]}}